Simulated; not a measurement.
{"formula": "Hf4Co4Ge7", "space_group": "I4/mmm", "property": "relaxed structure and formation energy", "method": {"name": "r²SCAN", "program": "dft", "known_error": "On alloys and other crystals with few anions or none in our tests, it missed measured formation enthalpies by 0.05 eV per atom and volumes by 1.5% on average. Its competing phases and elements may have used any of our builds. Put on one zero, their energies agreed within 0.13 meV per atom in nine of ten, but about one magnetic run in fifty ended in another state."}, "notes": ["A learned potential took the relaxation's first steps, and DFT finished it. No distortion of lower symmetry was looked for, except any that an order of spins or orbitals brings, so the crystal may be unstable against one.", "The values with spin–orbit coupling rest on a further run, with no atom moved. All the others leave it out.", "The hull is built from a list of measured and predicted phases of these elements, in the same method. Most of those were relaxed by a learned potential and then loosely by DFT, which in a few left the potential's cell as it was.", "In our tests the cohesive energies of 22 transition metals missed by 0.4 eV per atom on average, and a compound carries its elements' errors in proportion.", "The states at the Fermi level are averaged over about 0.1 eV.", "A label such as Hf1 counts that element's sites, in the structure's order.", "The formation energy is relative to hcp Hf, ferromagnetic fcc Co (lower in r²SCAN than its usual form) and diamond Ge.", "Our list of phases has no other structure of this formula, so none was compared.", "r²SCAN puts the magnetic metals Cr, Fe and Co too low in energy beside many of their compounds, so one that has been made can seem unstable, most of all where that element is among its competing phases. In our tests, the formation energies of CoSb, Co₂P, Zr₂Co, HfCo₂, FeGe, FeSi and Cr₃Si lay about 0.1 to 0.2 eV per atom above measured ones, but those of Pt's alloys with Cr or Fe (CrPt₃, FePt, FePt₃ and Fe₃Pt) lay about as far below."], "structure": {"cell": {"a": 13.092, "c": 5.165}, "sites": [["Hf", "8h", 0.3611, 0.3611, 0], ["Hf", "8i", 0.1957, 0, 0], ["Co", "16k", 0.1485, 0.6485, 0.25], ["Ge", "4e", 0, 0, 0.2507], ["Ge", "8h", 0.2073, 0.2073, 0], ["Ge", "8i", 0.406, 0, 0], ["Ge", "8j", 0.2078, 0.5, 0]], "relaxed_in": "r²SCAN", "before_relaxation": {"source": "a calculated one from the Materials Project", "space_group": "I4/mmm", "cell": {"a": 13.075, "c": 5.161}, "sites": [["Hf", "8h", 0.3611, 0.3611, 0], ["Hf", "8i", 0.1957, 0, 0], ["Co", "16k", 0.1486, 0.6486, 0.25], ["Ge", "4e", 0, 0, 0.2508], ["Ge", "8h", 0.2072, 0.2072, 0], ["Ge", "8i", 0.4058, 0, 0], ["Ge", "8j", 0.208, 0.5, 0]]}}, "values": {"formation_energy_eV_per_atom": -0.488, "energy_above_hull_meV_per_atom": 16, "cohesive_energy_eV_per_atom": 5.26, "band_gap_eV": 0.0, "states_at_fermi_level_per_eV_per_atom": 0.46, "unenhanced_sommerfeld_coefficient_mJ_per_K2_per_mol_of_atoms": 1.08, "density_g_per_cm3": 10.94, "volume_Å3_per_atom": 14.75, "magnetic_order": "none", "formation_energy_with_spin_orbit_eV_per_atom": -0.488, "band_gap_with_spin_orbit_eV": 0.0, "states_at_fermi_level_with_spin_orbit_per_eV_per_atom": 0.46, "dimensions_of_bonding": 3, "is_polar": false, "nearest_neighbours_Å": {"Co–Ge": 2.41, "Ge–Ge": 2.46, "Hf–Ge": 2.71}, "neighbours": {"Hf1": "7 Ge (2 at 2.71, 1 at 2.85 and 4 at 2.88 Å), 4 Co at 3.07 Å and 6 Hf (4 at 3.24 and 2 at 3.64 Å)", "Hf2": "7 Ge at 2.72 to 2.88 Å, 4 Co at 3.10 Å and 6 Hf (4 at 3.24 and 2 at 3.62 Å)", "Co": "6 Ge (2 at 2.41, 2 at 2.44 and 2 at 2.46 Å), 2 Co at 2.58 Å and 4 Hf (2 at 3.07 and 2 at 3.10 Å) [distorted icosahedron]", "Ge1": "2 Ge at 2.57 and 2.59 Å (180° apart) and 8 Hf (4 at 2.87 and 4 at 2.88 Å)", "Ge2": "4 Co at 2.41 Å and 5 Hf (2 at 2.72, 1 at 2.85 and 2 at 2.88 Å)", "Ge3": "4 Co at 2.44 Å, 1 Ge at 2.46 Å and 1 Hf at 2.75 Å", "Ge4": "4 Co at 2.46 Å and 4 Hf (2 at 2.71 and 2 at 2.88 Å)"}, "lowest_mixture_of_other_formulas": [{"formula": "HfCoGe", "space_group": "Pnma", "share_of_atoms": 0.8, "formation_energy_eV_per_atom": -0.63, "structure_is_from": "the Materials Project"}, {"formula": "Ge", "share_of_atoms": 0.2}], "energy_above_that_mixture_meV_per_atom": 16}, "notes_on_the_results": {"notes": ["The relaxed crystal is itself among the listed phases, one from the Materials Project, and the Materials Project or the COD lists a sample in its space group.", "No lower state came from starting with parallel or opposed spins."]}, "run_times": {"relaxation_and_ground_state": ["The learned potential PET-OMat, first guess at the structure, which DFT may not use (30 atoms): 14 s on 4 vCPUs (AMD EPYC).", "r²SCAN single point, 13 runs: from 27 s (30 atoms, 80 k-points, light settings) to 9.7 min (60 atoms, 40 k-points, spin-polarised, light settings) on 4 vCPUs, summing to 36 min.", "r²SCAN relaxation (30 atoms, 81 k-points, 5 steps): 41 s on 4 vCPUs (Intel Xeon 6975P-C).", "r²SCAN single point with band energies (30 atoms, 160 k-points, bands at 82 k-points): 4 s on one H100 GPU.", "r²SCAN single point with density of states (30 atoms, 81 k-points, 648-point k-mesh for the density of states): 25 s on 16 vCPUs (AMD EPYC).", "r²SCAN+SOC single point with density of states (30 atoms, 81 k-points, 648-point k-mesh for the density of states): 7 s on one H100 GPU.", "Together these used 2.6 vCPU-hours and 11 s of an H100."]}}